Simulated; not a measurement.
{"material": "amorphous B₆₆C₃₄ at 2.868 g/cm³", "family": "covalent amorphous films", "design": {"base": "B", "second": "C", "second_percent": 34, "third": null, "third_percent": 0, "fourth": null, "fourth_percent": 0, "packing": 104}, "nominal_atomic_percent": {"B": 66.0, "C": 34.0}, "method": "Learned potentials (NEPs) cooled 6 melts of about 100 atoms (starting temperature 3400 to 4000 K) at 7.5 to 140 K/ps, at the design's density. Of several coolings of each, the amorphous one of lowest energy was annealed by the learned potential PET-MAD. The amorphous ones were 6 from NEP89. r²SCAN+rVV10 then relaxed each glass's atoms at 0 K. Springs hindered gas molecules from forming while it was hot, and where there is Si they also hinder any O from bonding to C or H. The density is an input. So fast a quench leaves far more dangling bonds than a real film has, and the composition may really crystallise or unmix. VASP then calculated the cells in r²SCAN+rVV10 at one k-point, without spin. A cell counts as relaxed if no force is over 0.15 eV/Å. A learned potential proposes how the ions follow a strain or a field, and directions in which it slides are pinned. That can leave one cell's modulus a fifth too high. The moduli are Voigt's averages, an upper bound. Neighbours are counted within 0.4 Å of the sum of their covalent radii but not across four-membered rings, and their means are over the atoms other than hydrogen. The mean bond length averages each kind of bond's median, and leaves out bonds to hydrogen. The formation energy is from the elements' crystals and molecules, whose runs had their own cutoff and k-meshes, with no correction. The electrons' responses are plain r²SCAN's. The spectrum is of independent electrons on a finer mesh, with the empty bands raised by HSE06's shift. The index is at 633 nm, from ε∞ in a finite field, with that spectrum's dispersion. A defect's absorption can pull a cell's index below √ε∞.", "check_against_measurements": {"summary": "Against measurements on deposited films, at their measured densities, this method's mean error, and its root-mean-square error in a change, were: Young's modulus 15% high and 31% (9 cases, and 4 with no value); index 31% high and 76% (10 cases, and 7 with no value); dielectric constant κ 4% low and 23% (13 cases, and 1 with no value). Over amorphous materials of all sorts, they were 1% high and 2% for 50 bond lengths, and 1% high and 13% for 53 coordination numbers. The index did no better than predicting no change. No formation energy or thermal conductivity was compared.", "properties": {"Young's modulus": {"bar": "missed, with an error in a change of 31%, against a bar of 22% and 143% for predicting no change", "least_change_taken_as_resolved": "37%"}, "dielectric constant κ": {"bar": "missed, with an error in a change of 23%, against a bar of 15% and 40% for predicting no change", "least_change_taken_as_resolved": "27%"}, "mean bond length": {"bar": "missed, with an error in a change of 2.7% among films, against a bar of 2% and 22% for predicting no change", "least_change_taken_as_resolved": "4%"}, "mean coordination number": {"bar": "missed, with an error in a change of 13% (15% among films), against a bar of 10% and 69% for predicting no change", "least_change_taken_as_resolved": "17%"}}, "failed": {"refractive index": "an error in a change of 76%, against a bar of 3.5% and 18% for predicting no change"}}, "density_g_per_cm3": {"mean": 2.868, "standard_error": 0.0, "cells": 6}, "youngs_modulus_gpa": {"mean": 506.404, "standard_error": 12.337, "cells": 4}, "mean_coordination": {"mean": 5.13, "standard_error": 0.056, "cells": 6}, "mean_bond_length_angstrom": {"mean": 1.678, "standard_error": 0.004, "cells": 6}, "formation_energy_ev_per_atom": {"mean": 0.368, "standard_error": 0.004, "cells": 6}, "pressure_gpa": {"mean": 18.837, "standard_error": 0.989, "cells": 6}, "reuss_lower_bound_on_youngs_modulus_gpa": 492.385, "neighbours": {"B": {"B": {"number": 3.793, "median_distance_angstrom": 1.776}, "C": {"number": 1.735, "median_distance_angstrom": 1.595}}, "C": {"B": {"number": 3.368, "median_distance_angstrom": 1.595}, "C": {"number": 0.99, "median_distance_angstrom": 1.51}}}, "notes_on_the_results": {"remarks": ["Cell 1 gave no elastic constants. The learned potential, which proposes the ions' moves, kept sliding into other minima.", "Cell 1 gave no response to a field. Its ε∞ was very uneven or far too large, as a level in the gap can make it, and is left out.", "Cell 2 gave no response to a field. The electrons didn't reach self-consistency.", "Cell 3 gave no elastic constants. The learned potential, which proposes the ions' moves, kept sliding into other minima.", "Cell 3 gave no response to a field. Its ε∞ was very uneven or far too large, as a level in the gap can make it, and is left out.", "Cell 4 gave no response to a field. Its ε∞ was very uneven or far too large, as a level in the gap can make it, and is left out.", "HSE06's highest filled and lowest empty levels at Γ, which may be a defect's, lie 0.76, 0.75, 0.56, 0.48 eV apart in the cells. It puts the six levels on each side of the gap 0.58 eV further apart, on average, than r²SCAN does."]}, "run_times": ["melt and quenches on learned NEPs in LAMMPS, and an anneal on PET-MAD-S 1.6, 6 runs (100 atoms): 3,199 to 5,003 s each on 4 vCPUs (AMD EPYC, Intel Xeon).", "r²SCAN+rVV10 relaxation in VASP, 6 runs (100 atoms): 205 to 991 s each on 16 vCPUs (AMD EPYC, Intel Xeon).", "r²SCAN response to a field in VASP, 3 runs (100 atoms): 865 to 2,111 s each on 16 vCPUs (AMD EPYC).", "r²SCAN+rVV10 force constants in VASP, 3 runs (100 atoms): 603 to 702 s each on 16 vCPUs (AMD EPYC, Intel Xeon).", "r²SCAN+rVV10 elastic constants in VASP, with no result, 2 runs: 227 to 391 s each on 16 vCPUs (AMD EPYC, Intel Xeon).", "HSE06 levels in VASP, 4 runs (100 atoms): 37 to 80 s each on 16 vCPUs (AMD EPYC, Intel Xeon).", "r²SCAN optical spectrum in VASP, 4 runs (100 atoms): 147 to 172 s each on 16 vCPUs (AMD EPYC).", "r²SCAN response to a field in VASP, with no result: 2,535 s on 16 vCPUs (AMD EPYC).", "r²SCAN+rVV10 elastic constants in VASP, 4 runs (100 atoms): 233 to 1,459 s each on 16 vCPUs (AMD EPYC, Intel Xeon)."]}